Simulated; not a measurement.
{"formula": "LiMnAs", "space_group": "P4/nmm", "property": "orbital make-up of the electronic states", "method": {"name": "r²SCAN, with Löwdin's projections of the states", "program": "our DFT code", "known_error": "In our tests on 61 crystals, our DFT code and VASP agreed within 0.05 eV on a centre and 1 point on a share nine times in ten, but another choice of orbitals often changes a share by 10 to 60% of itself, and typically moves a centre by 0.1 eV, or by 0.3 for an early metal's d and 0.7 for a metal's p."}, "notes": ["Our DFT code projects the states on free atoms' orbitals, made orthogonal by Löwdin's method, and our own script averages over energy, so counts and shares are approximate.", "A shell's centre is the mean energy of the middle 80% of its filled states, over all its element's atoms, and its marks are the means around their 10% and 90% points. Its count includes its share of the bonds, so a formally empty shell has one too.", "Energies are from the valence-band top, and states are counted down to −12 eV, or −17 for As 4s and As 4p. A shell may have gaps between its marks, so its centre is a mean and needn't be a level. Weight in a distant band can pull a mark far out, and the centre too.", "The shares of the highest filled and the lowest empty state are means over any states that are degenerate with them. Those within 0.3 eV can differ, since a flatter band nearby can outweigh that state.", "The rest of the states lies in shells that aren't named, such as most elements' outer s, or in no orbital, as between the atoms. At the lowest empty state it is so large that the named shells are a poor description. Most metals' empty p shells aren't projected on, so their neighbours' counts and shares take in part of that weight.", "The remaining notes are on the crystal's structure and ground state.", "r²SCAN can choose the wrong magnetic order, or give one to a crystal that really has none."], "caution": "The crystal's structure or ground state is in some doubt; see the notes after the results.", "values": {"filled_shells": {"Mn 3d": {"electrons_per_atom": 5.5, "centre_eV": -3.08, "lower_mark_eV": -4.3, "upper_mark_eV": -1.2}, "As 4s": {"electrons_per_atom": 1.7, "centre_eV": -10.89, "lower_mark_eV": -11.4, "upper_mark_eV": -8.3}, "As 4p": {"electrons_per_atom": 4.6, "centre_eV": -2.71, "lower_mark_eV": -4.6, "upper_mark_eV": -0.9}}, "shares_within_0.3_eV_of_the_valence_band_top_percent": {"As 4p": 56, "Mn 3d": 40, "the rest": 4}, "shares_within_0.3_eV_of_the_conduction_band_bottom_percent": {"Mn 3d": 65, "As 4p": 2, "the rest": 34}, "shares_of_the_highest_filled_state_percent": {"As 4p": 56, "Mn 3d": 41, "the rest": 3}, "shares_of_the_lowest_empty_state_percent": {"Mn 3d": 58, "the rest": 42}}, "structure": {"origin_choice": 2, "cell": {"a": 4.218, "c": 6.122}, "sites": [["Li", "2a", 0.75, 0.25, 0], ["Mn", "2b", 0.75, 0.25, 0.5], ["As", "2c", 0.25, 0.25, 0.2617]], "relaxed_in": "r²SCAN", "starting_structure": "a measured one from the Crystallography Open Database"}, "ground_state": {"method": "r²SCAN", "program": "our DFT code", "energy_above_hull_meV_per_atom": 0, "magnetic_order": "antiferromagnetic"}, "notes_on_the_results": {"notes": ["The remaining notes are on the crystal's structure and ground state.", "Without a U, the gap in r²SCAN of a compound with moments on an open d shell can be several times too narrow."]}, "run_times": {"this_property": ["Our DFT code, r²SCAN single point with density of states (12 atoms, 147 k-points, 845-point k-mesh for the density of states, spin-polarised): 17 s on 16 vCPUs (AMD EPYC)."]}}